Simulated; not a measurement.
{"series": "Loss of OtBu from M(OtBu)4 as a radical, in the gas", "what_changes": "the central atom, M", "about": "These values are gathered from the members' own records, and the series may have further members that aren't given here. A pair of members is compared in the methods that have both. The methods disagree on it if two put it in opposite orders, each by more than any stated margin, and it's otherwise too close to tell if one is within that margin. Signs are counted likewise. A percentage is null where the mean size is within the margin. Agreement between methods doesn't show that they're right.", "quantities": [{"quantity": "the reaction's enthalpy at 298 K, in kJ/mol", "methods_and_checks": [{"for": ["Ti(OtBu)4", "Zr(OtBu)4", "Hf(OtBu)4", "V(OtBu)4", "Mo(OtBu)4"], "about": "Single points, in Gaussian bases, on PBE0-D3(BJ) structures, with shared vibrational and spin–orbit terms. CCSD(T) is in a triple-zeta basis, with MP2's correction to quadruple zeta. A member may never have been made. The check that follows covers only the members that are marked as within it. On 30 measured transition metals' bond enthalpies (nearly all to F, Cl or methyl, and none of them to Zr or Hf), ωB97M-V is off by a mean of 18 kJ/mol (4.8%), and passes the marks that were set beforehand."}, {"for": ["Si(OtBu)4", "Ge(OtBu)4", "Sn(OtBu)4", "Pb(OtBu)4"], "about": "Single points, in Gaussian bases, on PBE0-D3(BJ) structures, with shared vibrational and spin–orbit terms. CCSD(T) is in a triple-zeta basis, with MP2's correction to quadruple zeta. A member may never have been made. The check that follows covers only the members that are marked as within it. On 36 measured main-group bond enthalpies (nearly all to H, halogens or alkyls, and none of them to Ga or In), ωB97M-V is off by a mean of 10 kJ/mol (3.1%), and passes the marks that were set beforehand."}], "members": [{"member": "Ti(OtBu)4", "ωB97M-V": 399.0, "PBE0-D3(BJ)": 396.1, "r²SCAN-D4": 414.1, "ωB97M(2)": 417.2}, {"member": "Zr(OtBu)4", "ωB97M-V": 484.9, "PBE0-D3(BJ)": 467.5, "r²SCAN-D4": 459.2, "ωB97M(2)": 486.0}, {"member": "Hf(OtBu)4", "ωB97M-V": 503.2, "PBE0-D3(BJ)": 482.9, "r²SCAN-D4": 475.2, "ωB97M(2)": 504.0}, {"member": "V(OtBu)4", "ωB97M-V": 346.8, "PBE0-D3(BJ)": 341.9, "r²SCAN-D4": 373.6, "ωB97M(2)": 378.8}, {"member": "Mo(OtBu)4", "note": "The methods disagree on the spin of Mo(OtBu)4: the triplet is lower in PBE0-D3(BJ) and r²SCAN-D4. Every value is for the singlet.", "ωB97M-V": 319.6, "PBE0-D3(BJ)": 298.5, "r²SCAN-D4": 316.3, "ωB97M(2)": 345.5}, {"member": "Si(OtBu)4", "ωB97M-V": 542.9, "PBE0-D3(BJ)": 502.6, "r²SCAN-D4": 495.6, "ωB97M(2)": 535.1}, {"member": "Ge(OtBu)4", "ωB97M-V": 394.6, "PBE0-D3(BJ)": 370.8, "r²SCAN-D4": 360.5, "ωB97M(2)": 401.7}, {"member": "Sn(OtBu)4", "ωB97M-V": 331.6, "PBE0-D3(BJ)": 308.0, "r²SCAN-D4": 297.6, "ωB97M(2)": 338.0}, {"member": "Pb(OtBu)4", "ωB97M-V": 211.7, "PBE0-D3(BJ)": 181.0, "r²SCAN-D4": 167.7, "ωB97M(2)": 221.2}], "agreement": {"margin": 4.0, "all methods": {"on_each_member's_sign": {"agree": 9, "disagree": 0}, "on_each_pair's_order": {"agree": 34, "disagree": 2}}, "PBE0-D3(BJ) against ωB97M-V": {"on_each_member's_sign": {"agree": 9, "disagree": 0}, "on_each_pair's_order": {"agree": 36, "disagree": 0}, "mean_difference": -20.6, "mean_absolute_difference_as_percent_of_the_mean_size": 5.2, "mean_absolute_difference_in_changes_between_members_as_percent_of_their_mean_size": 10.9}, "r²SCAN-D4 against ωB97M-V": {"on_each_member's_sign": {"agree": 9, "disagree": 0}, "on_each_pair's_order": {"agree": 34, "disagree": 2}, "mean_difference": -19.4, "mean_absolute_difference_as_percent_of_the_mean_size": 7.3, "mean_absolute_difference_in_changes_between_members_as_percent_of_their_mean_size": 24.3}, "ωB97M(2) against ωB97M-V": {"on_each_member's_sign": {"agree": 9, "disagree": 0}, "on_each_pair's_order": {"agree": 35, "disagree": 1}, "mean_difference": 10.4, "mean_absolute_difference_as_percent_of_the_mean_size": 3.1, "mean_absolute_difference_in_changes_between_members_as_percent_of_their_mean_size": 12.2}}}, {"quantity": "the length of the bond that breaks, in Å", "methods_and_checks": ["Relaxed in PBE0-D3(BJ), in the DFT code. On 33 measured gas-phase bond lengths, PBE0-D3(BJ) is off by a mean of 0.009 Å (0.5%), and passes the marks that were set beforehand."], "members": [{"member": "Ti(OtBu)4", "PBE0-D3(BJ)": 1.801}, {"member": "Zr(OtBu)4", "PBE0-D3(BJ)": 1.925}, {"member": "Hf(OtBu)4", "PBE0-D3(BJ)": 1.918}, {"member": "V(OtBu)4", "PBE0-D3(BJ)": 1.772}, {"member": "Mo(OtBu)4", "PBE0-D3(BJ)": 1.855}, {"member": "Si(OtBu)4", "PBE0-D3(BJ)": 1.625}, {"member": "Ge(OtBu)4", "PBE0-D3(BJ)": 1.751}, {"member": "Sn(OtBu)4", "PBE0-D3(BJ)": 1.95}, {"member": "Pb(OtBu)4", "PBE0-D3(BJ)": 2.064}]}]}